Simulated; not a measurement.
{"formula": "C34H31NO2", "space_group": "P1", "property": "orbital make-up of the electronic states", "method": {"name": "r²SCAN+rVV10, with Löwdin's projections of the states", "program": "our DFT code", "known_error": "In our tests on 61 crystals, our DFT code and VASP agreed within 0.05 eV on a centre and 1 point on a share nine times in ten, but another choice of orbitals often changes a share by 10 to 60% of itself, and typically moves a centre by 0.1 eV, or by 0.3 for an early metal's d and 0.7 for a metal's p."}, "notes": ["Our DFT code projects the states on free atoms' orbitals, made orthogonal by Löwdin's method, and our own script averages over energy, so counts and shares are approximate.", "A shell's centre is the mean energy of the middle 80% of its filled states, over all its element's atoms, and its marks are the means around their 10% and 90% points. Its count includes its share of the bonds, so a formally empty shell has one too.", "What a shell has below the lowest energy that is counted, as in the 2s bands of N, O and F, is left out, so its count can be short.", "Energies are from the valence-band top, and states are counted down to −12 eV. A shell may have gaps between its marks, so its centre is a mean and needn't be a level. Weight in a distant band can pull a mark far out, and the centre too.", "The shares of the highest filled and the lowest empty state are means over any states that are degenerate with them. Those within 0.3 eV can differ, since a flatter band nearby can outweigh that state.", "The rest of the states lies in shells that aren't named, such as most elements' outer s, or in no orbital, as between the atoms.", "The remaining notes are on the crystal's structure and ground state.", "In a crystal of molecules, the gap in r²SCAN+rVV10 was typically 35 to 45% narrower than by G₀W₀ in our tests."], "values": {"filled_shells": {"C 2p": {"electrons_per_atom": 2.9, "centre_eV": -4.21, "lower_mark_eV": -8.9, "upper_mark_eV": -0.5}, "H 1s": {"electrons_per_atom": 0.7, "centre_eV": -5.22, "lower_mark_eV": -9.4, "upper_mark_eV": -2.4}, "O 2p": {"electrons_per_atom": 4.8, "centre_eV": -3.43, "lower_mark_eV": -7.9, "upper_mark_eV": -0.5}, "N 2p": {"electrons_per_atom": 3.6, "centre_eV": -3.38, "lower_mark_eV": -9.3, "upper_mark_eV": -0.4}}, "shares_within_0.3_eV_of_the_valence_band_top_percent": {"C 2p": 81, "O 2p": 10, "N 2p": 5, "H 1s": 2, "the rest": 2}, "shares_within_0.3_eV_of_the_conduction_band_bottom_percent": {"C 2p": 76, "N 2p": 14, "H 1s": 3, "the rest": 7}, "shares_of_the_highest_filled_state_percent": {"C 2p": 92, "O 2p": 5, "H 1s": 2, "the rest": 1}, "shares_of_the_lowest_empty_state_percent": {"C 2p": 69, "N 2p": 21, "H 1s": 3, "the rest": 6}}, "structure": {"cell": {"a": 5.777, "b": 9.211, "c": 11.716, "alpha": 102.93, "beta": 92.52, "gamma": 99.7}, "sites": [["C", "1a", 0, 0, 0], ["C", "1a", -0.0093, 0.0761, 0.3758], ["C", "1a", -0.0019, 0.7512, 0.6486], ["C", "1a", 0.0433, 0.9813, 0.1127], ["C", "1a", 0.0937, 0.6499, 0.8142], ["C", "1a", 0.107, 0.37, 0.5181], ["C", "1a", 0.1618, 0.7355, 0.7333], ["C", "1a", 0.203, 0.1228, 0.4459], ["C", "1a", 0.2609, 0.2691, 0.5168], ["C", "1a", 0.3812, 0.1037, 0.7499], ["C", "1a", 0.3858, 0.424, 0.2727], ["C", "1a", 0.4442, 0.5777, 0.3254], ["C", "1a", 0.4605, 0.2446, 0.826], ["C", "1a", 0.5268, 0.3598, 0.1902], ["C", "1a", 0.5286, 0.0391, 0.6708], ["C", "1a", 0.588, 0.9084, 0.0067], ["C", "1a", 0.6314, 0.8894, 0.1203], ["C", "1a", 0.6485, 0.6613, 0.2966], ["C", "1a", 0.6876, 0.3227, 0.823], ["C", "1a", 0.6956, 0.5981, 0.7277], ["C", "1a", 0.7268, 0.4503, 0.1648], ["C", "1a", 0.7213, 0.8281, 0.3537], ["C", "1a", 0.7579, 0.1145, 0.6698], ["C", "1a", 0.7715, 0.963, 0.9461], ["C", "1a", 0.7637, 0.6814, 0.6459], ["C", "1a", 0.7742, 0.4827, 0.897], ["C", "1a", 0.8366, 0.255, 0.7458], ["C", "1a", 0.8375, 0.1787, 0.377], ["C", "1a", 0.8603, 0.9252, 0.1741], ["C", "1a", 0.8598, 0.5814, 0.8128], ["C", "1a", 0.8858, 0.3864, 0.0768], ["C", "1a", 0.895, 0.3245, 0.4477], ["C", "1a", 0.9231, 0.9151, 0.2999], ["C", "1a", 0.967, 0.4849, 0.9921], ["H", "1a", 0.043, 0.3711, 0.125], ["H", "1a", 0.0291, 0.6023, 0.0412], ["H", "1a", 0.0528, 0.8159, 0.5843], ["H", "1a", 0.0602, 0.7386, 0.2593], ["H", "1a", 0.1182, 0.4467, 0.9502], ["H", "1a", 0.1446, 0.0446, 0.9542], ["H", "1a", 0.1503, 0.4837, 0.5736], ["H", "1a", 0.2209, 0.0106, 0.1552], ["H", "1a", 0.2267, 0.6358, 0.8769], ["H", "1a", 0.2024, 0.0457, 0.7515], ["H", "1a", 0.2305, 0.3556, 0.2951], ["H", "1a", 0.3227, 0.0442, 0.4453], ["H", "1a", 0.345, 0.7884, 0.7366], ["H", "1a", 0.3334, 0.6325, 0.3873], ["H", "1a", 0.345, 0.2955, 0.8868], ["H", "1a", 0.427, 0.3027, 0.5709], ["H", "1a", 0.4091, 0.8799, 0.966], ["H", "1a", 0.4652, 0.931, 0.6094], ["H", "1a", 0.4835, 0.2411, 0.1448], ["H", "1a", 0.4846, 0.8475, 0.1661], ["H", "1a", 0.5133, 0.5438, 0.7259], ["H", "1a", 0.5656, 0.8814, 0.3553], ["H", "1a", 0.6296, 0.6351, 0.9981], ["H", "1a", 0.634, 0.6903, 0.5791], ["H", "1a", 0.6725, 0.1447, 0.3219], ["H", "1a", 0.737, 0.9776, 0.858], ["H", "1a", 0.782, 0.8404, 0.4459], ["H", "1a", 0.7993, 0.2732, 0.0284], ["H", "1a", 0.7742, 0.4029, 0.4477], ["H", "1a", 0.8751, 0.0666, 0.6082], ["H", "1a", 1.0134, 0.3148, 0.7416], ["O", "1a", 0.1236, 0.8434, 0.3026], ["O", "1a", 0.575, 0.5333, 0.9508], ["N", "1a", 0.7878, 0.5971, 0.2197]], "relaxed_in": "r²SCAN+rVV10", "starting_structure": "a measured one from the Crystallography Open Database"}, "ground_state": {"method": "r²SCAN+rVV10", "program": "our DFT code", "energy_above_hull_meV_per_atom": 160, "magnetic_order": "none"}, "run_times": {"this_property": ["Our DFT code, r²SCAN+rVV10 single point with density of states (68 atoms, 45 k-points, 350-point k-mesh for the density of states): 6.3 min on 16 vCPUs (AMD EPYC)."]}}